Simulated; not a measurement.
{"formula": "Sr4(BO3)2(O2)", "space_group": "P-1", "property": "relaxed structure and formation energy", "method": {"name": "r²SCAN", "program": "dft", "known_error": "On oxides and halides in our tests, it missed measured formation enthalpies by 0.07 eV per atom and volumes by 1% on average. Its competing phases and elements may have used any of our builds. Put on one zero, their energies agreed within 0.13 meV per atom in nine of ten, but about one magnetic run in fifty ended in another state."}, "notes": ["A learned potential took the relaxation's first steps, and DFT finished it. No distortion of lower symmetry was looked for, except any that an order of spins or orbitals brings, so the crystal may be unstable against one.", "The hull is built from a list of measured and predicted phases of these elements, in the same method. Most of those were relaxed by a learned potential and then loosely by DFT, which in a few left the potential's cell as it was.", "A label such as Sr1 counts that element's sites, in the structure's order.", "The formation energy is relative to fcc Sr (ferromagnetic in r²SCAN, unlike the real metal; the moments lower that metal by about 8 meV per Sr atom), α-rhombohedral B and O₂ molecules.", "Our list of phases has no other structure of this formula, so none was compared.", "The gap in r²SCAN is typically 20 to 30% too narrow, by our tests."], "caution": "Some of these results are doubtful; see the notes after them.", "values": {"formation_energy_eV_per_atom": -2.83, "energy_above_hull_meV_per_atom": 53, "cohesive_energy_eV_per_atom": 5.85, "band_gap_eV": 3.75, "gap_is_direct": false, "least_direct_gap_eV": 3.78, "density_g_per_cm3": 4.0, "volume_Å3_per_atom": 14.84, "magnetic_order": "none", "dimensions_of_bonding": 3, "is_polar": false, "nearest_neighbours_Å": {"B–O": 1.37, "O–O": 1.49, "Sr–O": 2.45}, "neighbours": {"Sr1": "8 O at 2.50 to 2.77 Å", "Sr2 and Sr4": "7 O at 2.45 to 2.73 Å [more O from 3.22 Å]", "Sr3": "7 O at 2.49 to 2.66 Å", "B1 and B2": "3 O at 1.37 to 1.41 Å", "O1, O2, O6 and O7": "1 B at 1.38 to 1.41 Å and 4 Sr at 2.54 to 2.77 Å", "O3 and O8": "1 B at 1.37 to 1.38 Å and 3 Sr at 2.45 to 2.57 Å", "O4": "1 O at 1.49 Å and 4 Sr (1 at 2.46, 2 at 2.52 and 1 at 2.58 Å)", "O5": "1 O at 1.49 Å and 3 Sr (1 at 2.49, 1 at 2.50 and 1 at 2.57 Å)"}, "shortest_distances_of_other_pairs_Å": {"Sr–B": 2.84, "Sr–Sr": 3.5}, "lowest_mixture_of_other_formulas": [{"formula": "Sr3(BO3)2", "space_group": "R-3c", "share_of_atoms": 0.786, "formation_energy_eV_per_atom": -3.097, "structure_is_from": "the Materials Project"}, {"formula": "SrO2", "space_group": "C2/c", "share_of_atoms": 0.214, "formation_energy_eV_per_atom": -2.097, "structure_is_from": "OQMD"}], "energy_above_that_mixture_meV_per_atom": 53}, "structure": {"cell": {"a": 6.66, "b": 8.706, "c": 8.63, "alpha": 120.43, "beta": 88.8, "gamma": 104.02}, "sites": [["Sr", "2i", 0.1696, 0.102, 0.3814], ["Sr", "2i", 0.2138, 0.3902, 0.8776], ["Sr", "2i", 0.2615, 0.6093, 0.465], ["Sr", "2i", 0.278, 0.0181, 0.9069], ["B", "2i", 0.0032, 0.3089, 0.1385], ["B", "2i", 0.4708, 0.6382, 0.7811], ["O", "2i", -0.001, 0.2861, 0.2877], ["O", "2i", 0.0421, 0.8449, 0.0355], ["O", "2i", 0.0595, 0.484, 0.167], ["O", "2i", 0.2161, 0.0708, 0.6526], ["O", "2i", 0.1792, 0.8838, 0.4874], ["O", "2i", 0.3757, 0.465, 0.6343], ["O", "2i", 0.4897, 0.202, 0.2307], ["O", "2i", 0.4728, 0.3455, 0.0578]], "relaxed_in": "r²SCAN", "before_relaxation": {"source": "a calculated one from the Alexandria database", "space_group": "P-1", "cell": {"a": 6.844, "b": 8.587, "c": 8.592, "alpha": 119.16, "beta": 90.99, "gamma": 100.28}, "sites": [["Sr", "2i", 0.1996, 0.0733, 0.3639], ["Sr", "2i", 0.2267, 0.4138, 0.8926], ["Sr", "2i", 0.2635, 0.6101, 0.4761], ["Sr", "2i", 0.2677, 0.0096, 0.8901], ["B", "2i", 0.008, 0.3125, 0.15], ["B", "2i", 0.4848, 0.6521, 0.8003], ["O", "2i", 0.0065, 0.286, 0.2997], ["O", "2i", 0.0495, 0.8346, 0.0233], ["O", "2i", 0.0704, 0.4887, 0.1789], ["O", "2i", 0.1603, 0.0838, 0.6593], ["O", "2i", 0.2753, 0.9386, 0.554], ["O", "2i", 0.4038, 0.4783, 0.656], ["O", "2i", 0.4754, 0.1948, 0.2238], ["O", "2i", 0.4804, 0.3239, 0.0292]]}}, "notes_on_the_results": {"notes": ["The crystal's relaxation moved far from the starting structure.", "Through its 7 to 8 O, each Sr shares faces with 0 to 2 Sr, edges with 4 to 6 Sr and 0 to 2 B, and corners with 3 to 7 Sr and 2 to 4 B. Through its 3 O, each B shares edges with 3 Sr, and corners with 5 Sr.", "The SrO₂ in the mixture lies 9 meV per atom below a measured form, which is in space group I4/mmm (COD 1010114).", "No moments survive from a start with parallel spins.", "The band gap is indirect, from the zone-boundary point k = (0, 0.5, 0) to Γ. The least direct gap lies at Γ. Here k is in the reciprocal axes of the conventional cell."]}, "run_times": {"relaxation_and_ground_state": ["The learned potential PET-MAD, first guess at the structure, which DFT may not use (28 atoms): 12 s on 4 vCPUs (Intel Xeon).", "r²SCAN single point, 2 runs (28 atoms): 13 s (36 k-points, spin-polarised) and 22 s (120 k-points) on 16 vCPUs (AMD EPYC).", "r²SCAN relaxation (28 atoms, 36 k-points, 13 steps): 37 s on 16 vCPUs (AMD EPYC).", "r²SCAN single point with band energies, 2 runs (28 atoms, 36 k-points): 14 s (bands at 29 k-points) and 32 s (bands at 124 k-points) on 16 vCPUs (AMD EPYC).", "Together these used 32 vCPU-minutes."]}}